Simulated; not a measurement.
{"formula": "Ca6Au5P", "space_group": "Immm", "property": "Mössbauer parameters", "of": {"nucleus": "197Au"}, "method": {"name": "r²SCAN", "program": "dft", "known_error": "Those of linear gold(I) were 11 to 38% too small, and those of square-planar gold(III) up to 1.9 mm/s off, most of all where the measured one is near zero."}, "notes": ["Spin–orbit coupling is left out, which can move the gradients at and beside Au. In our tests it moved some heavy elements' by next to nothing, and Bi's in Bi₂Se₃ by over half.", "The line was fitted to shifts from −1.47 to +2.45 mm/s, so one outside that range may be further off."], "caution": "Some of these results are doubtful; see the notes after them.", "structure": {"cell": {"a": 5.02, "b": 7.21, "c": 15.359}, "sites": [["Ca", "4g", 0, 0.2621, 0], ["Ca", "8l", 0, 0.2425, 0.3389], ["Au", "2b", 0, 0.5, 0.5], ["Au", "4i", 0, 0, 0.1652], ["Au", "4j", 0.5, 0, 0.3165], ["P", "2c", 0.5, 0.5, 0]], "relaxed_in": "r²SCAN", "starting_structure": "a guess, made by putting other elements into a known structure and scaling its cell"}, "values": {"sites": {"Au1": {"isomer_shift_mm_per_s": null, "quadrupole_splitting_mm_per_s": 1.9, "Vzz_1e21_V_per_m2": 17.9, "asymmetry": 0.1, "Vzz_axis": "along b"}, "Au2": {"isomer_shift_mm_per_s": null, "quadrupole_splitting_mm_per_s": -0.46, "Vzz_1e21_V_per_m2": -4.1, "asymmetry": 0.62, "Vzz_axis": "along c"}, "Au3": {"isomer_shift_mm_per_s": null, "quadrupole_splitting_mm_per_s": -0.63, "Vzz_1e21_V_per_m2": -5.93, "asymmetry": 0.13, "Vzz_axis": "along b"}}}, "ground_state": {"method": "r²SCAN", "program": "dft", "energy_above_hull_meV_per_atom": 49, "magnetic_order": "none"}, "notes_on_the_results": {"notes": ["The parameters are for atoms at rest. Velocities are for the γ ray of 77.3 keV. The splitting has the sign of eQVzz, for the ground level's tabulated quadrupole moment Q of +547 mb (Stone, IAEA, INDC(NDS)-0833, 2021). A site's number counts its element's sites in the structure's order.", "At Au1 the isomer shift comes out as +7.04 mm/s.", "At Au2 the isomer shift comes out as +6.00 mm/s.", "At Au2, a coarser mesh of k-points changes the quadrupole splitting by 0.05 mm/s.", "At Au3 the isomer shift comes out as +7.09 mm/s.", "At Au3, a coarser mesh of k-points changes the quadrupole splitting by 0.06 mm/s.", "By Löwdin's projections in the DFT code, Au1's d orbitals hold 9.72 electrons, and dxy + dx²−y² − (dxz + dyz)/2 − dz² is −0.02, with z along the axis of Vzz; Au2's d orbitals hold 9.71 electrons, and dxy + dx²−y² − (dxz + dyz)/2 − dz² is 0.00, with z along the axis of Vzz; Au3's d orbitals hold 9.72 electrons, and dxy + dx²−y² − (dxz + dyz)/2 − dz² is +0.01, with z along the axis of Vzz. These counts move charge from anions to cations, so they compare only between sites with like neighbours, and to about 0.03 electron. A positive imbalance makes Vzz more positive, but uneven p orbitals, which aren't counted, often outweigh it.", "The isomer shift is against a source in Pt, from the density at the nucleus by a straight line that is fitted to the measured shifts of 12 sites. It misses those by nearly a fifth of their range, so the shift isn't given as a value."]}, "run_times": {"this_property": ["r²SCAN single point with electric field gradients (12 atoms, 648 k-points): 2.4 min on 4 vCPUs (Intel Xeon).", "r²SCAN single point with electric field gradients on a coarser k-mesh as a check (12 atoms, 320 k-points): 34 s on 4 vCPUs (Intel Xeon).", "r²SCAN single point (12 atoms, 320 k-points): 16 s on 16 vCPUs (Intel Xeon).", "Together these used 16 vCPU-minutes."]}}